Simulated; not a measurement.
{"material": "AlN with Sc on 33.3% of the cation sites, as a (0001) film at -1% biaxial strain", "series": ["AlN with n Sc on cation sites, in a cell of 48 formula units, as a film at -1% strain: the number n changes", "AlN with 16 Sc on cation sites, in a cell of 48 formula units, as a film: the strain changes", "AlN with 16 X on cation sites, in a cell of 48 formula units, as a film at -1% strain: the element X changes"], "method": "Plane-wave PAW DFT in our DFT code, with static nuclei, in a neutral periodic cell of 48 formula units, Al32Sc16N48. Structures were searched with the learned potential PET-MAD, which also proposed the steps, and relaxed on r²SCAN+rVV10's forces at the k-point (¼, ¼, ¼). Values in r²SCAN, PBEsol and LDA are each relaxed again in that functional, on its own lattice, and HSE06's are single points on the r²SCAN+rVV10 structures. Energies, gaps and charges are taken on four k-points that include Γ, after a search for lower electronic states, which also tries spin in the main method, and in the others if the gap is narrow. A gap is between the last filled and the first empty level there, a defect's included. The smooth cutoff is centred at 570 eV, or 510 eV in HSE06. The film is a bulk cell with no surfaces, whose plane is held at this strain from the same composition's stress-free wurtzite phase (positive is tensile). Its height is free. The cations are in one fixed quasi-random arrangement. Coordinations are Hoppe's effective ones, with their weighted bond lengths. The layered structure is the wurtzite's own cell, relaxed with each column's mean buckling held at zero, so it needn't be a minimum. Two cells' levels are lined up by the mean electrostatic potential at their N atoms. There is no vibrational, surface or interface energy.", "known_errors": ["The checks against measurements give mean differences, for r²SCAN+rVV10 unless another method is named. Our marks were set beforehand. A value's is in brackets, and changes between compositions or stresses have to be within 50% of their size, with 80% going the right way.", "The lattice constant a, against AlScN and GaScN films: 0.8% off on 13 values (mark 1%); the changes are 31% off; 9 of 9 go the right way. This met our marks.", "The ratio c/a, against AlScN, AlBN, GaScN and ZnMgO films: 0.9% off on 20 values (mark 1.5%); the changes are 33% off; 12 of 12 go the right way. This met our marks.", "The HSE06 gap, against AlScN, AlBN, AlYN and ZnMgO films: 12% off on 13 values (mark 10%); the changes are 39% off; 7 of 8 go the right way. This missed our marks.", "The dopant's share past which rock salt is lower than wurtzite, against where it first appears in films: 33% off on 4 values (mark 25%). This missed our marks. It's 49% against 35 to 40% in AlScN, 37% against 58% in ZnMgO, and 19% against 30% in AlCrN.", "Other dopants weren't checked, nor the effects of vacancies or strain.", "VASP's r²SCAN+rVV10 differs by 1% on 7 energies (of 339 meV per formula unit on average).", "In undoped crystals, on 33 energies (of 350 meV per formula unit on average), the differences from the RPA are 3% for r²SCAN+rVV10, 5% for r²SCAN, 9% for PBEsol, 6% for LDA and 4% for HSE06.", "A doped cell's stress-free phases are searched twice, the second time harder. So a lower form may remain.", "Another quasi-random arrangement of the dopants changed 36 energies between phases by 5% on average, and 27 meV per formula unit at most."], "energy_over_the_wurtzite_phase_meV_per_formula_unit": {"layered hexagonal (held flat)": {"r²SCAN+rVV10": 299.2, "r²SCAN": 310.8, "PBEsol": 253.0, "LDA": 246.0, "HSE06": 296.8, "methods_agree_on_the_sign": "yes"}}, "lowest_of_these": {"r²SCAN+rVV10": "wurtzite", "r²SCAN": "wurtzite", "PBEsol": "wurtzite", "LDA": "wurtzite", "HSE06": "wurtzite"}, "changes": {"from": "AlN with Sc on 33.3% of the cation sites, as a (0001) film at 0% biaxial strain", "the layered hexagonal (held flat) phase's energy over the wurtzite phase's, in meV per formula unit": {"r²SCAN+rVV10": 70.4, "r²SCAN": 69.9, "PBEsol": 67.6, "LDA": 69.3, "HSE06": 69.4, "methods_agree_on_the_sign": "yes"}, "the wurtzite phase's gap, in eV": {"r²SCAN+rVV10": 0.17, "r²SCAN": 0.14, "PBEsol": 0.22, "LDA": 0.23, "HSE06": 0.21, "methods_agree_on_the_sign": "yes"}, "the wurtzite phase's last filled and first empty levels, in eV": {"HSE06": [-0.15, 0.06]}}, "phases": {"wurtzite": {"search": "PET-MAD relaxed 17 starts, of which 17 kept this phase, and r²SCAN+rVV10 refined 1.", "r²SCAN+rVV10": {"a_A": 3.229, "c_A": 5.058, "c_over_a": 1.566, "mean_u": 0.3893, "least_and_most_buckling_of_a_column_A": [0.38, 0.66], "volume_per_cation_site_A3": 22.83, "by_element": {"Al": {"coordination": 4.0, "bond_A": 1.9, "bader_charge_e": 2.5}, "Sc": {"coordination": 4.0, "bond_A": 2.065, "bader_charge_e": 1.88}, "N": {"coordination": 3.8, "bond_A": 1.938, "bader_charge_e": -2.29}}, "mean_stress_in_the_plane_GPa": -3.1}, "r²SCAN": {"a_A": 3.231, "c_A": 5.073}, "PBEsol": {"a_A": 3.236, "c_A": 5.044}, "LDA": {"a_A": 3.213, "c_A": 4.99}, "gap_eV": {"r²SCAN+rVV10": 3.87, "r²SCAN": 3.89, "PBEsol": 3.41, "LDA": 3.37, "HSE06": 4.79}}, "layered hexagonal (held flat)": {"r²SCAN+rVV10": {"a_A": 3.229, "c_A": 4.53, "c_over_a": 1.403, "mean_u": 0.5, "least_and_most_buckling_of_a_column_A": [0.0, 0.0], "volume_per_cation_site_A3": 20.45, "by_element": {"Al": {"coordination": 3.4, "bond_A": 1.833, "bader_charge_e": 2.52}, "Sc": {"coordination": 4.2, "bond_A": 2.025, "bader_charge_e": 1.85}, "N": {"coordination": 3.4, "bond_A": 1.881, "bader_charge_e": -2.29}}, "mean_stress_in_the_plane_GPa": -32.4}, "r²SCAN": {"a_A": 3.231, "c_A": 4.552}, "PBEsol": {"a_A": 3.236, "c_A": 4.503}, "LDA": {"a_A": 3.213, "c_A": 4.446}, "gap_eV": {"r²SCAN+rVV10": 1.73, "r²SCAN": 1.77, "PBEsol": 1.3, "LDA": 1.22, "HSE06": 2.5}, "last_filled_and_first_empty_levels'_shifts_from_the_wurtzite_phase_eV": {"HSE06": [1.6, -0.69]}}}, "r²SCAN+rVV10_structure_of_the_wurtzite_phase": {"cell_A": [[9.687, 0.0, 0.0], [0.0, 11.185, 0.0], [0.0, 0.0, 10.116]], "fractional_positions": {"Al": "0.9988 0.0099 0.0003; 0.1657 0.2445 0.0004; 0.9976 0.1607 0.2508; 0.9936 0.0070 0.5036; 0.1539 0.2531 0.5020; 0.9948 0.1693 0.7518; 0.1622 0.4132 0.7530; 0.9934 0.6715 0.2591; 0.1577 0.9245 0.2565; 0.9912 0.4963 0.5098; 0.9945 0.6684 0.7451; 0.1595 0.9207 0.7500; 0.3324 0.1684 0.2608; 0.5066 0.4084 0.2577; 0.5101 0.2485 0.4981; 0.3379 0.4952 0.0067; 0.5027 0.7469 0.9978; 0.5096 0.9197 0.2584; 0.5128 0.7504 0.5056; 0.5056 0.9126 0.7454; 0.8327 0.2467 0.9982; 0.6706 0.1613 0.2581; 0.6743 0.9983 0.5036; 0.8329 0.2486 0.5046; 0.6739 0.1638 0.7463; 0.8313 0.4132 0.7500; 0.6608 0.4981 0.9977; 0.8372 0.9208 0.2579; 0.6758 0.5012 0.5058; 0.8303 0.7513 0.5060; 0.6728 0.6681 0.7502; 0.8387 0.9210 0.7462", "Sc": "0.1601 0.4110 0.2417; 0.9962 0.4968 0.9847; 0.1588 0.7553 0.0021; 0.1592 0.7538 0.4931; 0.3340 0.9977 0.0053; 0.5023 0.2527 0.0032; 0.3368 0.9992 0.4857; 0.3297 0.1642 0.7368; 0.5052 0.4167 0.7418; 0.3383 0.6715 0.2407; 0.3324 0.4950 0.4894; 0.3332 0.6691 0.7507; 0.6699 0.9996 0.9960; 0.8309 0.4123 0.2489; 0.8317 0.7554 0.9938; 0.6690 0.6680 0.2487", "N": "0.9973 0.0017 0.1906; 0.1650 0.2311 0.1893; 0.9941 0.1678 0.4405; 0.1453 0.4130 0.4452; 0.9993 0.0071 0.6907; 0.1478 0.2555 0.6890; 0.9991 0.1723 0.9410; 0.1804 0.4074 0.9471; 0.9947 0.5163 0.1879; 0.1532 0.7602 0.2133; 0.9820 0.6570 0.4478; 0.1483 0.9295 0.4401; 0.9975 0.4992 0.7039; 0.1526 0.7576 0.7011; 0.9970 0.6674 0.9282; 0.1544 0.9291 0.9378; 0.3363 0.0003 0.2225; 0.5029 0.2430 0.2118; 0.3303 0.1857 0.4517; 0.5206 0.4114 0.4476; 0.3336 0.9828 0.6939; 0.5153 0.2406 0.6851; 0.3265 0.1691 0.9417; 0.4980 0.4258 0.9442; 0.3462 0.4879 0.2003; 0.5064 0.7681 0.1824; 0.3484 0.6760 0.4490; 0.5216 0.9096 0.4441; 0.3189 0.4938 0.6923; 0.5162 0.7516 0.6912; 0.3384 0.6601 0.9644; 0.5009 0.9029 0.9312; 0.6710 0.0006 0.2044; 0.8334 0.2349 0.1873; 0.6723 0.1623 0.4463; 0.8324 0.4124 0.4558; 0.6708 0.9991 0.6939; 0.8335 0.2493 0.6923; 0.6758 0.1709 0.9321; 0.8156 0.4074 0.9400; 0.6550 0.4923 0.1849; 0.8435 0.7618 0.1994; 0.6712 0.6646 0.4535; 0.8368 0.9168 0.4483; 0.6831 0.5084 0.6914; 0.8336 0.7550 0.6965; 0.6576 0.6590 0.9402; 0.8481 0.9280 0.9313"}}, "run_times": ["one phase's search with PET-MAD, and its r²SCAN+rVV10 relaxations in our DFT code (96 atoms): 167 s on 4 vCPUs (AMD EPYC).", "one phase's search with PET-MAD, and its r²SCAN+rVV10 relaxations in our DFT code (96 atoms): 138 s on 8 vCPUs (AMD EPYC).", "one phase's r²SCAN+rVV10 relaxations in our DFT code as a clamped film, with starts and steps from PET-MAD (96 atoms): 161 s on 4 vCPUs (AMD EPYC).", "one route's r²SCAN+rVV10 relaxations and elastic bands in our DFT code, with starts and steps from PET-MAD (96 atoms): 530 s on 8 vCPUs (AMD EPYC).", "r²SCAN+rVV10 single points in our DFT code, with a search for lower electronic states and Bader charges (96 atoms): 236 s on 16 vCPUs (AMD EPYC).", "the phases, bands and saddle relaxed again in r²SCAN, in our DFT code, with steps from PET-MAD (96 atoms): 507 s on 8 vCPUs (AMD EPYC).", "r²SCAN single points in our DFT code, with a search for lower electronic states (96 atoms): 137 s on 16 vCPUs (AMD EPYC).", "the phases, bands and saddle relaxed again in PBEsol, in our DFT code, with steps from PET-MAD (96 atoms): 358 s on 8 vCPUs (AMD EPYC).", "PBEsol single points in our DFT code, with a search for lower electronic states (96 atoms): 23 s on 16 vCPUs (AMD EPYC).", "the phases, bands and saddle relaxed again in LDA, in our DFT code, with steps from PET-MAD (96 atoms): 619 s on 8 vCPUs (AMD EPYC).", "LDA single points in our DFT code, with a search for lower electronic states (96 atoms): 27 s on 16 vCPUs (AMD EPYC).", "HSE06 single points in our DFT code, with a search for lower electronic states (96 atoms): 34 s on one H100."]}